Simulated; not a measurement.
{"molecule": "PtCl4", "what": "How platinum tetrachloride ionises, takes up an electron and breaks into ions, in the gas", "formula": "Cl4Pt", "about": "Each species is calculated as one molecule in vacuum, in its lowest form found. Molecules are chosen to fill series, and some have never been made.", "series": ["The ions of MCl4, in the gas", "The ions of PtX4, in the gas", "The ions of PtClₙ, in the gas", "Ions by the loss of Cl from MCl4, in the gas", "Ions by the loss of X from PtX4, in the gas", "Ions by the loss of Cl from PtClₙ, in the gas"], "method": {"program": "PySCF 2.15.1, with density fitting. Our own code converges most of its orbitals, by direct minimisation, moves the atoms, and does some of its sums in a faster order.", "structures": "Relaxed in ωB97X-D3(BJ) and def2-TZVP (def2-SVP on C and H past 12 atoms), with core potentials beyond Kr, and with diffuse s and p functions for an anion. Differences of its forces gave the harmonic vibrations. Hirshfeld's charges and spins rest on spherical, spin-restricted Hartree–Fock atoms in their ground configurations, with fractional fillings.", "search": "A neutral's shapes, conformers and spins were searched with the learned potential OrbMol-v2, and then with DFT. Each ion was relaxed in its likely spins, first in def2-SVP, from the neutral's structure, from forms that the potential proposed and, with up to 8 atoms, from stretched and bent ones. It's the lowest form that any start reached, even if its bonds changed. Other isomers weren't searched for, and may lie lower. For PtCl4⁺, a low form with other bonds that the search had passed over was then tried in ωB97M-V. Whatever its spin, such a further form is given only if, with the shared terms, it's over 0.05 eV below the first in ωB97M-V, and below it in another functional too.", "energies": "Differences of single points on those structures, with all electrons and scalar relativity (X2C), in x2c-TZVPPall with diffuse s, p and d functions (on H, x2c-TZVPall with a diffuse s). Each electronic state is the lowest found in ωB97X-D3(BJ), and the other methods start from it. Open shells are unrestricted, and so is a singlet where that was found to lower it. The main method is ωB97M-V, whose VV10 term is added after convergence, and B2GP-PLYP is a double hybrid. Each species has the spin that is lowest in ωB97M-V, unless all three other functionals put another lower. PBE0, and r²SCAN more so, tend to spread a hole or an extra electron too widely, which makes such ions too stable. An anion counts only if it holds its electron, in ωB97M-V and at its own structure, since the energy of one that doesn't depends on the basis.", "CCSD(T)": "On BHandHLYP's determinant of the same state, in x2c-QZVPPall with diffuse s to f functions (on H, x2c-TZVPPall with diffuse s and p). The empty orbitals are cut to the natural ones with fillings over about 10⁻⁴, and MP2 adds the rest. The valence is correlated, with the outer core of groups 1 to 12 and the filled d shell of groups 13 and 14. It isn't extrapolated to a complete basis.", "shared_terms": "Every method's value includes the same spin–orbit shift, from two-component X2C with Boettger's screening, in a split-valence basis, with 30% exact and 70% non-collinear Slater exchange, whose spin part is scaled where a transition metal's spin would otherwise change. In tests that scaling itself lowered a state by up to 0.14 eV (2% of an ionisation energy), and which states had it isn't recorded. The shift can also miss much of a degenerate level's lowering, which matters most in small radicals of heavy metals. Adiabatic values and thresholds are for 0 K, with the same unscaled zero-point energies. Vertical ones have none. An affinity is positive where the anion lies below the neutral.", "neutrals_whose_search_was_refined_in_PBE0-D3(BJ)_in_dft": ["PtCl4", "PtCl3"]}, "checks_against_measurements": ["On 24 measured vertical ionisation energies of transition metals' compounds (d⁰ and d¹⁰ halides and oxides, metallocenes and two carbonyls), ωB97M-V is off by a mean of 0.22 eV (2.3%), which passes the limit of 5% that was set beforehand, as do its trends. It had no case like this one, so this counts as unchecked.", "On 23 measured adiabatic ionisation energies of transition metals' compounds (small oxides, carbonyls, Cp compounds and three monofluorides), ωB97M-V is off by a mean of 0.22 eV (2.9%), which passes the limit of 5% that was set beforehand, as do its trends. It had no case like this one, so this counts as unchecked.", "On 36 measured adiabatic electron affinities of transition metals' compounds (mostly oxides and carbonyls, with only two halides), ωB97M-V is off by a mean of 0.20 eV (9.8%), which passes the limit of 12% that was set beforehand, as do its trends. It had no case like this one, so this counts as unchecked.", "On 14 measured vertical detachment energies (two thirds of them of metal halides' closed-shell anions), ωB97M-V is off by a mean of 0.13 eV (2.7%), but that is too few to judge. It gave no value for 1 more. Its mean signed error is -2.0%, and its largest is 0.22 eV. Its differences between related molecules are 17% off, and 5 of the 5 that are clearly not zero have the right sign. The other methods' mean errors are PBE0-D3(BJ) 11.1% on 14, r²SCAN-D4 15.0% on 14, B2GP-PLYP-D3(BJ) 5.4% on 14, CCSD(T) 1.2% on 14.", "On 16 measured thresholds of dissociative ionisation (of halomethanes, three hydrides and three carbonyls), ωB97M-V is off by a mean of 0.25 eV (2.1%), which passes the limit of 3% that was set beforehand, as do its trends. It had no case like this one, so this counts as unchecked.", "Vertical affinities and the other thresholds have no check of their own."], "check_of_the_search": "120 of these molecules, of up to 25 atoms, were drawn at random and calculated again from other starts, with twice the search. Of 63 main-group ones, 59 kept their ionisation energies and adiabatic affinity within 0.05 eV (about 0.5% of an ionisation energy), and in 1 a value changed by over 0.2 eV or only one search found the ion. Of 57 with a transition metal, 54 kept their ionisation energies and adiabatic affinity within 0.05 eV (about 0.5% of an ionisation energy), and in none a value changed by over 0.2 eV or only one search found the ion.", "check_in_a_second_code": "Psi4 1.11 repeated ωB97M-V's single points for 56 small molecules drawn at random, from its own first guess and with no search for the electronic state. Of 99 adiabatic ionisation energies and affinities, 88 agree within 0.02 eV (about 0.2% of an ionisation energy, or 1% of an affinity), and 9 differ by over 0.1 eV. In 8 of those Psi4's total energies are the higher, as they would be if it stopped in a higher state. The median difference is 0.3 meV. ", "doubts": ["Some of these results are doubtful; see the notes after them."], "ionisation": {"vertical_ionisation_energy": {"eV": {"ωB97M-V": 10.83, "PBE0-D3(BJ)": 10.55, "r²SCAN-D4": 10.18, "B2GP-PLYP-D3(BJ)": 10.96, "CCSD(T)": 10.99}, "agreement": "They agree on its sign, and span 0.81 eV (7% of ωB97M-V's).", "of_which_eV": {"spin–orbit": 0.06}}, "adiabatic_ionisation_energy": {"the_ion_is": "rearranged", "eV": {"ωB97M-V": 10.24, "PBE0-D3(BJ)": 10.54, "r²SCAN-D4": 10.85, "B2GP-PLYP-D3(BJ)": 10.64, "CCSD(T)": 10.44}, "agreement": "They agree on its sign, and span 0.61 eV (6% of ωB97M-V's).", "of_which_eV": {"zero-point": -0.01, "spin–orbit": 0.03}}, "the_ion's_relaxation_from_the_neutral's_structure_in_ωB97M-V_eV": -0.55, "the_orbital_that_is_emptied_in_ωB97M-V": {"percent_on": {"Cl 3p": 84, "Pt 5d": 16}, "rms_radius_Å": 2.3, "without_that_electron_it_is_a": "quartet"}, "notes": ["PtCl4⁺ has 1 stretched or broken Pt–Cl bond (3.35 Å) and 1 new Cl–Cl contact at a bonding distance (1.98 Å).", "A spectrum is unlikely to show the adiabatic value, since that form is so unlike the neutral, and a barrier may lie between them.", "In the search's def2-SVP, the lowest form with the neutral's bonds is a quartet 0.2 eV higher, which may not be a minimum."]}, "attachment": {"vertical_electron_affinity": {"eV": {"ωB97M-V": 5.23, "PBE0-D3(BJ)": 4.85, "r²SCAN-D4": 4.61, "B2GP-PLYP-D3(BJ)": 4.79, "CCSD(T)": 5.09}, "agreement": "They agree on its sign, and span 0.62 eV (12% of ωB97M-V's).", "of_which_eV": {"spin–orbit": 0.1}}, "adiabatic_electron_affinity": {"eV": {"ωB97M-V": 5.4, "PBE0-D3(BJ)": 4.96, "r²SCAN-D4": 4.71, "B2GP-PLYP-D3(BJ)": 4.95, "CCSD(T)": 5.25}, "agreement": "They agree on its sign, and span 0.69 eV (13% of ωB97M-V's).", "of_which_eV": {"zero-point": 0.01, "spin–orbit": 0.09}}, "anion's_vertical_detachment_energy": {"eV": {"ωB97M-V": 5.53, "PBE0-D3(BJ)": 5.08, "r²SCAN-D4": 4.77, "B2GP-PLYP-D3(BJ)": 5.03, "CCSD(T)": 5.35}, "agreement": "They agree on its sign, and span 0.76 eV (14% of ωB97M-V's).", "of_which_eV": {"spin–orbit": 0.07}}, "the_ion's_relaxation_from_the_neutral's_structure_in_ωB97M-V_eV": -0.17, "the_extra_electron's_orbital_in_the_relaxed_anion_in_ωB97M-V": {"percent_on": {"Cl 3p": 54, "Pt 5d": 45}, "rms_radius_Å": 2.0, "without_that_electron_it_is_a": "triplet"}}, "breaking": {"a_threshold_is": "The least energy that an electron has to bring, for two parts at rest in their lowest forms. An ion can appear later than that, since no barrier or rate of breaking is calculated, and attachment happens only at the molecule's resonances, which aren't calculated either. A negative threshold means that the step gives out energy. To break a bond into neutrals or an ion pair, an electron usually has to excite the molecule first, which can take several eV more than the energy given. Only the breaks that are listed were calculated, and another, such as one within a ligand or the loss of H2 or HX, may need less.", "breaks": [{"parts": [{"species": "PtCl3", "name": "platinum trichloride", "spins": {"PtCl3": "doublet", "PtCl3⁺": "singlet", "PtCl3⁻": "singlet"}, "in_ωB97M-V_eV": {"adiabatic ionisation energy": 10.1, "adiabatic electron affinity": 4.27}}, {"species": "Cl", "name": "chlorine atom", "spins": {"Cl": "doublet", "Cl⁺": "triplet", "Cl⁻": "singlet"}, "in_ωB97M-V_eV": {"adiabatic ionisation energy": 12.99, "adiabatic electron affinity": 3.59}}], "thresholds": [{"bond dissociation energy at 0 K": "PtCl4 → PtCl3 + Cl", "eV": {"ωB97M-V": 1.61, "PBE0-D3(BJ)": 1.94, "r²SCAN-D4": 2.25, "B2GP-PLYP-D3(BJ)": 1.94, "CCSD(T)": 1.7}, "agreement": "They agree on its sign, and span 0.64 eV (40% of ωB97M-V's).", "of_which_eV": {"zero-point": -0.05, "spin–orbit": -0.05}}, {"dissociative ionisation": "e⁻ + PtCl4 → PtCl3⁺ + Cl + 2 e⁻", "eV": {"ωB97M-V": 11.71, "PBE0-D3(BJ)": 11.8, "r²SCAN-D4": 11.9, "B2GP-PLYP-D3(BJ)": 11.62, "CCSD(T)": 11.56}, "agreement": "They agree on its sign, and span 0.34 eV (3% of ωB97M-V's).", "of_which_eV": {"zero-point": -0.04, "spin–orbit": -0.03}, "dissociation_energy_of_PtCl4⁺_into_these_in_ωB97M-V_eV": 1.47}, {"dissociative ionisation": "e⁻ + PtCl4 → PtCl3 + Cl⁺ + 2 e⁻", "eV": {"ωB97M-V": 14.6, "PBE0-D3(BJ)": 14.92, "r²SCAN-D4": 15.27, "B2GP-PLYP-D3(BJ)": 14.83, "CCSD(T)": 14.6}, "agreement": "They agree on its sign, and span 0.67 eV (5% of ωB97M-V's).", "of_which_eV": {"zero-point": -0.05, "spin–orbit": -0.02}, "dissociation_energy_of_PtCl4⁺_into_these_in_ωB97M-V_eV": 4.35}, {"dissociative attachment": "e⁻ + PtCl4 → PtCl3⁻ + Cl", "eV": {"ωB97M-V": -2.66, "PBE0-D3(BJ)": -2.07, "r²SCAN-D4": -1.57, "B2GP-PLYP-D3(BJ)": -2.2, "CCSD(T)": -2.54}, "agreement": "They agree on its sign, and span 1.09 eV (41% of ωB97M-V's).", "of_which_eV": {"zero-point": -0.05, "spin–orbit": 0.07}, "dissociation_energy_of_PtCl4⁻_into_these_in_ωB97M-V_eV": 2.74}, {"dissociative attachment": "e⁻ + PtCl4 → PtCl3 + Cl⁻", "eV": {"ωB97M-V": -1.97, "PBE0-D3(BJ)": -1.57, "r²SCAN-D4": -1.32, "B2GP-PLYP-D3(BJ)": -1.57, "CCSD(T)": -1.82}, "agreement": "They agree on its sign, and span 0.65 eV (33% of ωB97M-V's).", "of_which_eV": {"zero-point": -0.05, "spin–orbit": -0.01}, "dissociation_energy_of_PtCl4⁻_into_these_in_ωB97M-V_eV": 3.42}, {"ion pair": "e⁻ + PtCl4 → PtCl3⁺ + Cl⁻ + e⁻", "eV": {"ωB97M-V": 8.13, "PBE0-D3(BJ)": 8.28, "r²SCAN-D4": 8.33, "B2GP-PLYP-D3(BJ)": 8.11, "CCSD(T)": 8.03}, "agreement": "They agree on its sign, and span 0.30 eV (4% of ωB97M-V's).", "of_which_eV": {"zero-point": -0.04, "spin–orbit": 0.01}}]}], "notes": ["In ωB97M-V the lowest dissociative ionisation here is e⁻ + PtCl4 → PtCl3⁺ + Cl + 2 e⁻, at 11.71 eV. It's the lowest in the other methods too.", "In ωB97M-V the lowest dissociative attachment here is e⁻ + PtCl4 → PtCl3⁻ + Cl, at -2.66 eV. It's the lowest in the other methods too."]}, "structures": [{"species": "PtCl4", "spin": "triplet", "⟨S²⟩_in_ωB97M-V": 2.01, "spins_relaxed": ["singlet", "triplet"], "electronic_energies_of_other_low_spins_over_this_one_eV": {"singlet": {"ωB97M-V": 0.11, "PBE0-D3(BJ)": 0.09, "r²SCAN-D4": 0.08, "B2GP-PLYP-D3(BJ)": 0.08, "note": "This is a mixture of spins (⟨S²⟩ is 1.01 in ωB97M-V), so the pure singlet's gap may differ much. It's probably about twice as large."}}, "in_ωB97X-D3(BJ)": {"parts": [{"part": "Pt", "count": 1, "Hirshfeld_charge_e": 0.49, "Hirshfeld_spin": 0.92}, {"part": "Cl", "count": 4, "distances_Å": {"Pt–Cl": 2.216}, "Hirshfeld_charge_e": -0.12, "Hirshfeld_spin": 0.27}], "angles_degrees": {"Cl–Pt–Cl": [90, 180]}, "zero_point_energy_eV": 0.142, "harmonic_wavenumbers_cm⁻¹": "16i 86 186 187 188 396 415 419 420", "atoms_Å": "Pt 0.000 0.000 0.000; Cl 2.095 -0.260 0.675; Cl -2.095 0.259 -0.673; Cl 0.019 2.086 0.748; Cl -0.019 -2.086 -0.748"}}, {"species": "PtCl4⁺", "spin": "doublet", "⟨S²⟩_in_ωB97M-V": 0.76, "spins_relaxed": ["doublet", "quartet", "sextet"], "electronic_energies_of_other_low_spins_over_this_one_eV": {"quartet": {"ωB97M-V": 0.36, "PBE0-D3(BJ)": -0.01, "r²SCAN-D4": -0.35, "B2GP-PLYP-D3(BJ)": 0.11}}, "starts_relaxed": {"by the learned potential": 40, "by DFT": 16}, "in_ωB97X-D3(BJ)": {"parts": [{"part": "Pt", "count": 1, "Hirshfeld_charge_e": 0.51, "Hirshfeld_spin": 0.51}, {"part": "Cl", "count": 1, "distances_Å": {"Pt–Cl": 2.131}, "Hirshfeld_charge_e": 0.12, "Hirshfeld_spin": 0.44}, {"part": "Cl", "count": 1, "distances_Å": {"Pt–Cl": 2.331}, "Hirshfeld_charge_e": 0.23, "Hirshfeld_spin": 0.04}, {"part": "Cl", "count": 1, "distances_Å": {"Pt–Cl": 2.196}, "Hirshfeld_charge_e": -0.03, "Hirshfeld_spin": 0.02}, {"part": "Cl", "count": 1, "distances_Å": {"Pt–Cl": 3.348}, "Hirshfeld_charge_e": 0.17, "Hirshfeld_spin": 0.0}], "angles_degrees": {"Cl–Pt–Cl": [35, 87, 97, 122, 141, 177]}, "zero_point_energy_eV": 0.135, "harmonic_wavenumbers_cm⁻¹": "50 53 64 113 151 283 424 460 572", "atoms_Å": "Pt 0.000 0.000 0.000; Cl 1.909 0.146 0.936; Cl -2.059 -0.293 -1.054; Cl -0.730 1.988 0.580; Cl -1.860 -2.114 -1.810"}}, {"species": "PtCl4⁻", "spin": "doublet", "⟨S²⟩_in_ωB97M-V": 0.76, "spins_relaxed": ["doublet", "quartet"], "starts_relaxed": {"by the learned potential": 22, "by DFT": 7}, "in_ωB97X-D3(BJ)": {"parts": [{"part": "Pt", "count": 1, "Hirshfeld_charge_e": 0.34, "Hirshfeld_spin": 0.66}, {"part": "Cl", "count": 2, "distances_Å": {"Pt–Cl": 2.231}, "Hirshfeld_charge_e": -0.27, "Hirshfeld_spin": 0.18}, {"part": "Cl", "count": 2, "distances_Å": {"Pt–Cl": 2.311}, "Hirshfeld_charge_e": -0.4, "Hirshfeld_spin": -0.01}], "angles_degrees": {"Cl–Pt–Cl": [90, 180]}, "zero_point_energy_eV": 0.132, "harmonic_wavenumbers_cm⁻¹": "37 128 164 169 179 342 352 381 382", "atoms_Å": "Pt 0.000 0.000 0.000; Cl 2.118 -0.187 0.676; Cl -2.118 0.186 -0.675; Cl -0.001 2.229 0.610; Cl -0.004 -2.228 -0.610"}}], "notes_on_the_results": {"doubts": ["The methods disagree on the spin of PtCl4⁺: the quartet is lower in r²SCAN-D4, by up to 0.35 eV. The relaxed PtCl4⁺ is taken as the doublet in every method.", "In B2GP-PLYP-D3(BJ), PtCl4⁺ at the neutral's structure slid away from the electronic state that it started in.", "In r²SCAN-D4 the adiabatic ionisation energy is above the vertical one, by up to 0.71 eV in electronic energy, which a method's own lowest structures and states couldn't give. These are single points on ωB97X-D3(BJ)'s, so at least one of the two values is poor there."]}, "run_times": ["ωB97X-D3(BJ) relaxations of a neutral species, with its vibrations, and its single points in four functionals and with spin–orbit coupling, and its ions at that structure, its Hartree–Fock orbitals and its dipole in small fields, in PySCF (5 atoms): 1,437 s on 8 vCPUs (AMD EPYC).", "CCSD(T) in a quadruple-zeta basis, in PySCF, 12 runs (4 to 5 atoms): 233 to 6,613 s each on 16 vCPUs (AMD EPYC, Intel Xeon).", "search over the ions' shapes, conformers and spins, with the learned potential OrbMol-v2, 2 runs (4 to 5 atoms): 28 to 32 s each on 4 vCPUs (AMD EPYC).", "ωB97X-D3(BJ) relaxations of a cation, with its vibrations, and its single points in four functionals and with spin–orbit coupling, in PySCF (5 atoms): 1,424 s on 8 vCPUs (AMD EPYC).", "ωB97X-D3(BJ) relaxations of an anion, with its vibrations, and its single points in four functionals and with spin–orbit coupling, in PySCF (5 atoms): 830 s on 8 vCPUs (AMD EPYC).", "ωB97X-D3(BJ) relaxations of a cation, with a single point in ωB97M-V, in PySCF (5 atoms): 298 s on 4 vCPUs (AMD EPYC).", "ωB97X-D3(BJ) relaxations of a neutral species, with its vibrations, and its single points in four functionals and with spin–orbit coupling, and its ions at that structure, its Hartree–Fock orbitals and its dipole in small fields, in PySCF, 2 runs (1 to 4 atoms): 20 to 1,165 s each on 4 vCPUs (AMD EPYC).", "ωB97X-D3(BJ) relaxations of a cation, with its vibrations, and its single points in four functionals and with spin–orbit coupling, in PySCF, 2 runs (1 to 4 atoms): 14 to 1,123 s each on 4 vCPUs (AMD EPYC, Intel Xeon).", "ωB97X-D3(BJ) relaxations of an anion, with its vibrations, and its single points in four functionals and with spin–orbit coupling, in PySCF, 2 runs (1 to 4 atoms): 13 to 1,176 s each on 4 vCPUs (AMD EPYC).", "CCSD(T) in a quadruple-zeta basis, in PySCF, 3 runs (1 atoms): 6 to 10 s each on 4 vCPUs (AMD EPYC)."]}